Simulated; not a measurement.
{"formula": "InAlWO6", "space_group": "P-31c", "property": "large polarons", "method": {"name": "r²SCAN, by Fröhlich's model and Feynman's solution of it, from the band masses, the Born charges and the vibrations at Γ", "program": "dft", "known_error": "In our tests on six simple semiconductors and halides, the electrons' coupling lay within 20% of the value that follows from measurements in five (listed by Devreese, arXiv:cond-mat/0004497) and was half of it in CuCl (whose measured phonon we took from memory), and holes, edges of d or f bands and compounds of Pb, Bi or Po weren't tested."}, "notes": ["Spin–orbit coupling is left out. Where an edge is made of the levels of In or W, other than s levels, it can change that carrier's mass severalfold, and the other values change with the mass.", "Masses are in electron masses, at the polar phonons' energy from each band edge, and α is the Fröhlich coupling. The model leaves out short-range forces, which can trap a carrier whatever its α.", "Here k is in the reciprocal vectors of the cell that is given.", "The remaining notes are on the crystal's structure and ground state.", "In a wide-gap oxide of Ti, V, Nb, Ta, Mo or W, the gap in r²SCAN is typically 0 to 15% below the measured edge of absorption, by our tests."], "values": {"electron_frohlich_coupling": 2.58, "electron_polaron_binding_meV": 190, "electron_polaron_mass_m_e": 1.9, "hole_frohlich_coupling": 3.95, "hole_polaron_binding_meV": 302, "hole_polaron_mass_m_e": null, "mean_longitudinal_polar_phonon_meV": 71}, "structure": {"cell": {"a": 4.982, "c": 9.185}, "sites": [["In", "2b", 0, 0, 0], ["Al", "2c", "1/3", "2/3", 0.25], ["W", "2d", "2/3", "1/3", 0.25], ["O", "12i", 0.0027, 0.36, 0.1375]], "relaxed_in": "r²SCAN", "starting_structure": "a calculated one from the Alexandria database"}, "ground_state": {"method": "r²SCAN", "program": "dft", "energy_above_hull_meV_per_atom": 12, "magnetic_order": "none"}, "notes_on_the_results": {"notes": ["ε∞ is 4.60 and ε₀ is 22.0, and 1/ε∞ − 1/ε₀, as a mean over directions, is 0.172. The longitudinal polar modes that screen most lie between 27 and 99 meV. One mean stands for them only roughly.", "Electrons, at a point near k = (0.33, 0.33, 0.39): the conductivity mass is 1.1, and α uses ⟨√m⟩² = 1.1. Summed over the polar modes, α is 2.58, and with a mean phonon of 71 meV the length √(ħ/2mω) is 7.0 Å. The polaron is bound by 190 meV, and its mass is 1.9.", "Holes, at a point near k = (0.25, 0, 0): the conductivity mass is 2.6, and α uses ⟨√m⟩² = 2.7. Summed over the polar modes, α is 3.95, and with a mean phonon of 72 meV the length √(ħ/2mω) is 4.5 Å. The polaron is bound by 302 meV, and its mass is 9.2. With the band's anisotropy, the coupling adds to the polaron's mass, to first order, as α = 5.34 would in a round band. By direction and band, the masses run from about 0.93 to 9.4 or more, so one mass stands for them only roughly. So heavy a carrier, with so short a length, may really be a small polaron, which this model doesn't describe. The band is no ellipsoid, and by a rough estimate its warping could change the polaron's mass by over a fifth. So the polaron's mass counts as no value. Another valley at M, 0.08 eV further from the gap, is left out.", "Each band within 0.12 eV of an edge is calculated out to 0.4 Å⁻¹ from it, and interpolated smoothly between the calculated directions. The conductivity mass is from the carriers' mean squared speed in those bands, by Boltzmann's weights. Their kT is set to two fifths of the phonons' energy, so that a parabolic band's current would be carried at that energy.", "For the coupling and the range of masses, a band is taken as a parabola in each direction, which understates α and the polaron's mass where it flattens further out. Where it doesn't reach the phonons' energy, the parabola is fitted where it comes nearest to that, and is rough. In the coupling, a split-off band counts by its Boltzmann factor at 300 K, or is left out if it's over 0.04 eV away and flat in some direction. A polaron's mass is the conductivity mass times the factor that Feynman's whole solution gives for the ellipsoid that best fits its band."]}, "run_times": {"this_property": ["r²SCAN DFPT Γ-point phonons, permittivity and Born charges with their ground state (18 atoms, 75 k-points, further k-points of its own for the field's response): 33 s on 16 vCPUs (AMD EPYC).", "r²SCAN single point with band energies, 2 runs (18 atoms, 75 k-points): 8 s (bands at 71 k-points) and 9 s (bands at 203 k-points) on 16 vCPUs (AMD EPYC).", "r²SCAN single point with band energies, 4 runs (18 atoms, 75 k-points): from 8 s (bands at 1 k-point) to 9 s (bands at 5 k-points) on 4 vCPUs (AMD EPYC), summing to 34 s.", "Together these used 16 vCPU-minutes."]}}